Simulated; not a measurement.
{"material": "amorphous Al₀.₅B₀.₅O₀.₆N₀.₆ on Si", "family": "amorphous insulators on silicon, germanium and other cubic channels", "design": {"channel": "Si", "host": "B", "guest": "Al", "share": 0.5, "nitrogen": 0.5}, "what": "one periodic stack of amorphous Al₀.₅B₀.₅O₀.₆N₀.₆ and Si(001), with two interfaces", "formula": "Al36B36N50O49Si88", "method": "A stack is periodic, with two abrupt interfaces on Si(001), and has no native oxide, interlayer, hydrogen or fixed charge. The insulator has just enough extra anions to take the electrons of the faces' cut bonds. The insulator was melted and quenched between the faces by the learned potential PET-MAD, with every mass set to 25 u, under restraints that keep the channel whole, its back bonds free of anions, the anions apart and the film unpolarised. Then r²SCAN relaxed it for up to about eight steps at one k-point, with the channel's inner planes held, and lined up the two sides by the potentials at their atoms. The insulator's edges are medians over 6 cells of the glass alone, which PET-MAD quenched and r²SCAN relaxed. They are from PBE0 with 1/ε∞ of exact exchange, in one snapshot of PET-MAD's zero-point and 300 K vibrations. The channel's edges are HSE06's at r²SCAN's lattice, with the valence edge raised as spin–orbit coupling raises r²SCAN's. The code is our DFT code, but for the channel's lattice and spin–orbit shift and the glass's ε∞, which are VASP's.", "check_against_measurements": {"summary": "This method failed its check, against internal photoemission from one group on 12 channels and photoemission from seven groups on silicon. Between channels, a change in the insulator's conduction edge over the channel's valence edge was 0.68 eV off (root mean square), where 0.5 was allowed and predicting no change gives 0.70. A change of insulator was 0.69 eV off for electrons, against 0.64, and 0.87 for holes, against 0.92. Without silica, both were about twice as far off as predicting no change. Against internal photoemission, the conduction edges of insulators other than silica lay 0.5 eV too low on silicon, on average, and 0.5 eV too high on germanium. Barriers for holes were 0.7 eV too high on average, and Al₂O₃'s and HfO₂'s on silicon 0.9 to 2.3 eV too high. Nine of the alloy channels weren't compared, SiGe among them. The channel's gap, which the barrier for electrons subtracts, is unchecked, as are the density, the permittivity and the bonds.", "properties": {}}, "caveats": ["The potential feels no long-range field, and it sets where the ions near the interface end up, and so the interface's dipole. Melting eight pairs again in r²SCAN moved their mean barriers by up to 0.7 eV, and the standard errors leave that out.", "A stack has a gap if r²SCAN gives it over 0.3 eV at its one k-point. The others are averaged in, and the mean is unsound if they are the majority.", "By our own rule, a cell is partly crystallised if its cations' strongest Bragg peak is over half a perfect crystal's. Glassy ones have 0.15 to 0.4 of it, and some lie between.", "The hybrid's gaps of these glasses can miss those of real films by about 2 eV either way. Silica's is 9.9 eV against a measured 8.9 (Afanas'ev and Stesmans, 2000)."], "against_photoemission": "This very pair wasn't compared. In the check's Al₂O₃ on Si, the insulator's conduction edge over the channel's valence edge is 1.37 eV below the median of 4 series of measurements (whose values span 0.6 eV), and the barrier for holes is 1.87 eV above the median of 6 series of measurements (whose values span 1.0 eV). In the check's AlN on Si, the insulator's conduction edge over the channel's valence edge is 1.70 eV below one group's measured value, and the barrier for holes is 0.53 eV below what follows from that group's gap of the insulator. In the check's Al₂Hf₂O₇ on Si, the insulator's conduction edge over the channel's valence edge is 0.76 eV below one group's measured value, and the barrier for holes is 1.77 eV above one group's measured value. In the check's AlLaO₃ on Si, the insulator's conduction edge over the channel's valence edge is within 0.1 eV of one group's measured value, and the barrier for holes is 0.36 eV above what follows from that group's gap of the insulator. Nitrogen moves the valence edge, and this design may miss by another amount.", "this_stack": {"electron_barrier_ev": 3.229, "hole_barrier_ev": 1.455, "r2scan_gap_at_one_k_point_ev": 0.05}, "mean_of_all_stacks": {"electron_barrier_ev": 1.905, "hole_barrier_ev": 2.786, "percent_with_a_gap": 80.0}, "partly_crystallised": false, "strongest_bragg_peak_of_the_cations": 0.164, "mean_atom_of_the_channel_faces": {"bonds_to_insulator_anions": 1.75, "bonds_to_insulator_cations": 0.25, "bonds_along_the_face": 0.125, "share_with_under_four_bonds": 0.125}, "largest_force_left_ev_angstrom": 0.061, "quench_ps": 14.4, "structure_from_learned_potential": {"lattice_angstrom": [[10.88, 0.0, 0.0], [0.0, 10.88, 0.0], [0.0, 0.0, 32.016]], "sites_fractional": [["Si", 0.9624, 0.9732, 0.4175], ["Si", 0.2612, 0.2693, 0.4332], ["Si", 0.9855, 0.4789, 0.4344], ["Si", 0.2711, 0.77, 0.4244], ["Si", 0.4744, 0.9868, 0.4175], ["Si", 0.7747, 0.2675, 0.4266], ["Si", 0.4785, 0.4907, 0.4232], ["Si", 0.7701, 0.7711, 0.4306], ["Si", 0.1298, 0.38, 0.3867], ["Si", 0.3696, 0.144, 0.3834], ["Si", 0.1269, 0.8773, 0.3834], ["Si", 0.3743, 0.6303, 0.3802], ["Si", 0.6284, 0.3772, 0.385], ["Si", 0.8763, 0.1334, 0.3804], ["Si", 0.6298, 0.8745, 0.3828], ["Si", 0.8806, 0.6263, 0.3884], ["Si", 0.0086, 0.2558, 0.3407], ["Si", 0.2504, 0.0062, 0.341], ["Si", 0.9996, 0.748, 0.3417], ["Si", 0.2479, 0.501, 0.3403], ["Si", 0.505, 0.2542, 0.3403], ["Si", 0.7504, 0.0014, 0.3397], ["Si", 0.5047, 0.752, 0.3393], ["Si", 0.7529, 0.5061, 0.3425], ["Si", 0.125, 0.125, 0.2973], ["Si", 0.375, 0.375, 0.2973], ["Si", 0.125, 0.625, 0.2973], ["Si", 0.375, 0.875, 0.2973], ["Si", 0.625, 0.125, 0.2973], ["Si", 0.875, 0.375, 0.2973], ["Si", 0.625, 0.625, 0.2973], ["Si", 0.875, 0.875, 0.2973], ["Si", 0.0, 0.0, 0.2549], ["Si", 0.25, 0.25, 0.2549], ["Si", 0.0, 0.5, 0.2549], ["Si", 0.25, 0.75, 0.2549], ["Si", 0.5, 0.0, 0.2549], ["Si", 0.75, 0.25, 0.2549], ["Si", 0.5, 0.5, 0.2549], ["Si", 0.75, 0.75, 0.2549], ["Si", 0.125, 0.375, 0.2124], ["Si", 0.375, 0.125, 0.2124], ["Si", 0.125, 0.875, 0.2124], ["Si", 0.375, 0.625, 0.2124], ["Si", 0.625, 0.375, 0.2124], ["Si", 0.875, 0.125, 0.2124], ["Si", 0.625, 0.875, 0.2124], ["Si", 0.875, 0.625, 0.2124], ["Si", 0.0, 0.25, 0.1699], ["Si", 0.25, 0.0, 0.1699], ["Si", 0.0, 0.75, 0.1699], ["Si", 0.25, 0.5, 0.1699], ["Si", 0.5, 0.25, 0.1699], ["Si", 0.75, 0.0, 0.1699], ["Si", 0.5, 0.75, 0.1699], ["Si", 0.75, 0.5, 0.1699], ["Si", 0.125, 0.125, 0.1274], ["Si", 0.375, 0.375, 0.1274], ["Si", 0.125, 0.625, 0.1274], ["Si", 0.375, 0.875, 0.1274], ["Si", 0.625, 0.125, 0.1274], ["Si", 0.875, 0.375, 0.1274], ["Si", 0.625, 0.625, 0.1274], ["Si", 0.875, 0.875, 0.1274], ["Si", 0.0022, 0.003, 0.0851], ["Si", 0.2525, 0.2508, 0.0806], ["Si", 0.0078, 0.4944, 0.0856], ["Si", 0.2463, 0.7522, 0.09], ["Si", 0.5067, 0.9993, 0.0822], ["Si", 0.7554, 0.2417, 0.0852], ["Si", 0.4988, 0.5001, 0.0855], ["Si", 0.7523, 0.7445, 0.0853], ["Si", 0.1268, 0.3819, 0.0368], ["Si", 0.3866, 0.1302, 0.0374], ["Si", 0.1391, 0.8819, 0.0468], ["Si", 0.3643, 0.6299, 0.0485], ["Si", 0.6335, 0.3772, 0.047], ["Si", 0.8779, 0.1154, 0.039], ["Si", 0.6376, 0.8665, 0.0393], ["Si", 0.885, 0.6203, 0.0454], ["Si", 0.9717, 0.274, 0.9987], ["Si", 0.2983, 0.9607, 0.0025], ["Si", 0.0165, 0.7492, 0.0075], ["Si", 0.2314, 0.5425, 0.9968], ["Si", 0.5427, 0.2441, 0.9997], ["Si", 0.8045, 0.9436, 0.9958], ["Si", 0.4497, 0.79, 0.0103], ["Si", 0.769, 0.4853, 0.0037], ["Al", 0.1628, 0.6015, 0.5014], ["O", 0.1338, 0.7258, 0.7785], ["N", 0.4102, 0.495, 0.5963], ["O", 0.0977, 0.6999, 0.5417], ["B", 0.7201, 0.1116, 0.8606], ["N", 0.8456, 0.0907, 0.8454], ["Al", 0.0949, 0.6114, 0.8173], ["N", 0.0083, 0.6452, 0.6861], ["Al", 0.5346, 0.7528, 0.8742], ["N", 0.478, 0.7246, 0.6797], ["B", 0.749, 0.1693, 0.745], ["O", 0.2541, 0.2851, 0.7647], ["O", 0.3235, 0.0884, 0.8797], ["N", 0.6454, 0.002, 0.8676], ["O", 0.1416, 0.9914, 0.6568], ["N", 0.7018, 0.2805, 0.7378], ["B", 0.5061, 0.5487, 0.5767], ["O", 0.9986, 0.9624, 0.8058], ["O", 0.5736, 0.8942, 0.7621], ["O", 0.267, 0.7585, 0.9003], ["B", 0.9357, 0.7486, 0.7076], ["N", 0.4049, 0.2889, 0.6808], ["N", 0.0192, 0.8505, 0.6994], ["B", 0.4011, 0.091, 0.5888], ["B", 0.0868, 0.2253, 0.9199], ["B", 0.7862, 0.9968, 0.6574], ["O", 0.0219, 0.2112, 0.9568], ["Al", 0.555, 0.3287, 0.7073], ["O", 0.1984, 0.2069, 0.6798], ["B", 0.9642, 0.6898, 0.5486], ["Al", 0.5154, 0.5482, 0.7731], ["Al", 0.3197, 0.3851, 0.7293], ["N", 0.266, 0.0665, 0.592], ["O", 0.0129, 0.2115, 0.7964], ["B", 0.5763, 0.7225, 0.6483], ["N", 0.0324, 0.3108, 0.7182], ["O", 0.6423, 0.1292, 0.9921], ["B", 0.1774, 0.0443, 0.5572], ["O", 0.6682, 0.636, 0.6481], ["O", 0.891, 0.8805, 0.8662], ["B", 0.3797, 0.6347, 0.8282], ["B", 0.1491, 0.4266, 0.6163], ["N", 0.3337, 0.513, 0.9565], ["N", 0.7749, 0.0479, 0.6154], ["N", 0.2499, 0.9355, 0.9531], ["B", 0.4696, 0.879, 0.6096], ["O", 0.0494, 0.4629, 0.7976], ["B", 0.5072, 0.6862, 0.7217], ["B", 0.7219, 0.3523, 0.8597], ["Al", 0.2431, 0.6645, 0.7362], ["B", 0.0128, 0.1868, 0.5569], ["N", 0.8684, 0.892, 0.4479], ["Al", 0.7493, 0.8965, 0.896], ["N", 0.9156, 0.0306, 0.6637], ["N", 0.7318, 0.1994, 0.4701], ["B", 0.4532, 0.8822, 0.4775], ["Al", 0.8803, 0.4866, 0.7981], ["N", 0.3548, 0.8386, 0.6273], ["Al", 0.0237, 0.6168, 0.6243], ["O", 0.7114, 0.9654, 0.5265], ["O", 0.5215, 0.0014, 0.4705], ["O", 0.5084, 0.5498, 0.4707], ["O", 0.6988, 0.5575, 0.9676], ["O", 0.4679, 0.8959, 0.8955], ["B", 0.6421, 0.0609, 0.9558], ["N", 0.4922, 0.6064, 0.9041], ["O", 0.3729, 0.3902, 0.4459], ["O", 0.1224, 0.4523, 0.9173], ["N", 0.1211, 0.6628, 0.9737], ["N", 0.7052, 0.7354, 0.8851], ["B", 0.7508, 0.634, 0.7365], ["N", 0.2418, 0.7814, 0.6926], ["B", 0.2944, 0.5214, 0.5721], ["Al", 0.8874, 0.7079, 0.865], ["B", 0.9114, 0.9796, 0.8392], ["O", 0.1013, 0.7646, 0.6288], ["N", 0.4448, 0.2176, 0.5865], ["Al", 0.2293, 0.9638, 0.7117], ["Al", 0.5792, 0.6731, 0.5021], ["N", 0.6185, 0.6384, 0.7396], ["B", 0.5355, 0.5235, 0.8695], ["Al", 0.2469, 0.7689, 0.9535], ["O", 0.8672, 0.3788, 0.9875], ["Al", 0.716, 0.9021, 0.7349], ["O", 0.9102, 0.6353, 0.8175], ["Al", 0.8083, 0.8566, 0.5036], ["Al", 0.2718, 0.3989, 0.9178], ["N", 0.4915, 0.9934, 0.5889], ["N", 0.2132, 0.5087, 0.7198], ["N", 0.03, 0.5112, 0.4839], ["B", 0.0956, 0.201, 0.7088], ["Al", 0.547, 0.3028, 0.9019], ["Al", 0.9622, 0.0835, 0.7659], ["N", 0.1493, 0.9165, 0.5555], ["B", 0.0239, 0.9831, 0.6849], ["B", 0.5263, 0.249, 0.5531], ["N", 0.8027, 0.5056, 0.7465], ["B", 0.5459, 0.998, 0.8949], ["O", 0.2161, 0.2325, 0.9253], ["Al", 0.2036, 0.8985, 0.6122], ["O", 0.8768, 0.3739, 0.4375], ["O", 0.4234, 0.7638, 0.8307], ["Al", 0.9416, 0.4397, 0.5269], ["B", 0.9047, 0.0836, 0.6218], ["O", 0.5397, 0.0741, 0.9304], ["Al", 0.7469, 0.5359, 0.5685], ["N", 0.9342, 0.2763, 0.5387], ["O", 0.0443, 0.4555, 0.6399], ["Al", 0.3023, 0.939, 0.8965], ["O", 0.1896, 0.8815, 0.8519], ["B", 0.7407, 0.4098, 0.7235], ["Al", 0.4066, 0.441, 0.5004], ["Al", 0.7162, 0.5824, 0.9138], ["Al", 0.6439, 0.0856, 0.4968], ["B", 0.1694, 0.7702, 0.8731], ["Al", 0.6558, 0.0369, 0.5777], ["N", 0.3765, 0.879, 0.441], ["B", 0.3281, 0.1805, 0.6889], ["O", 0.411, 0.7225, 0.9629], ["O", 0.2811, 0.9197, 0.768], ["N", 0.798, 0.0587, 0.7527], ["O", 0.5734, 0.8048, 0.6161], ["N", 0.6709, 0.4318, 0.6859], ["Al", 0.1563, 0.1631, 0.6248], ["B", 0.1037, 0.7638, 0.6759], ["Al", 0.1032, 0.3276, 0.7712], ["N", 0.0682, 0.6911, 0.8725], ["N", 0.4878, 0.5514, 0.8296], ["B", 0.0638, 0.8335, 0.5414], ["O", 0.5329, 0.3152, 0.9568], ["O", 0.4728, 0.4135, 0.7471], ["O", 0.4989, 0.3388, 0.5245], ["N", 0.8308, 0.374, 0.8372], ["Al", 0.3766, 0.3334, 0.6203], ["N", 0.6747, 0.2319, 0.8719], ["N", 0.0774, 0.0696, 0.7236], ["N", 0.9327, 0.8128, 0.5374], ["O", 0.1157, 0.1367, 0.5359], ["N", 0.3846, 0.3108, 0.888], ["O", 0.0375, 0.2243, 0.8827], ["N", 0.7183, 0.7303, 0.4785], ["N", 0.6422, 0.45, 0.8816], ["O", 0.7741, 0.4402, 0.5245], ["O", 0.1875, 0.5394, 0.5974], ["B", 0.3572, 0.7758, 0.6661], ["N", 0.4066, 0.6787, 0.7536], ["Al", 0.0442, 0.5861, 0.918], ["N", 0.0018, 0.1418, 0.6], ["N", 0.7392, 0.9744, 0.9486], ["O", 0.8838, 0.5972, 0.9104], ["Al", 0.4325, 0.8371, 0.7768], ["B", 0.3136, 0.2036, 0.8937], ["N", 0.6388, 0.1806, 0.5458], ["Al", 0.9305, 0.2385, 0.8428], ["O", 0.4784, 0.8002, 0.5059], ["O", 0.3537, 0.0671, 0.7013], ["N", 0.8187, 0.7477, 0.7293], ["Al", 0.147, 0.8794, 0.7972], ["B", 0.6841, 0.5075, 0.65], ["N", 0.2121, 0.3202, 0.6112], ["N", 0.5934, 0.6026, 0.5542], ["O", 0.7137, 0.4534, 0.6132], ["B", 0.4193, 0.6018, 0.9403], ["Al", 0.7711, 0.2737, 0.5227], ["O", 0.2119, 0.6993, 0.4626], ["N", 0.9176, 0.5872, 0.5713], ["O", 0.9151, 0.8425, 0.9846], ["N", 0.2897, 0.5239, 0.5282], ["O", 0.7035, 0.941, 0.6818], ["Al", 0.0633, 0.4732, 0.6971], ["O", 0.2635, 0.5988, 0.8292]]}, "structure_after_r2scan": {"lattice_angstrom": [[10.88, 0.0, 0.0], [0.0, 10.88, 0.0], [0.0, 0.0, 32.016]], "sites_fractional": [["Si", 0.9536, 0.9691, 0.4164], ["Si", 0.2556, 0.2656, 0.4347], ["Si", 0.9774, 0.4745, 0.4336], ["Si", 0.2624, 0.7659, 0.4229], ["Si", 0.4642, 0.9862, 0.4166], ["Si", 0.765, 0.2655, 0.4255], ["Si", 0.4702, 0.4894, 0.422], ["Si", 0.7606, 0.7683, 0.4298], ["Si", 0.1249, 0.3766, 0.3864], ["Si", 0.3622, 0.1465, 0.3825], ["Si", 0.1217, 0.8771, 0.3824], ["Si", 0.3684, 0.6291, 0.379], ["Si", 0.6216, 0.3773, 0.3843], ["Si", 0.8711, 0.1331, 0.38], ["Si", 0.623, 0.8751, 0.3823], ["Si", 0.875, 0.6252, 0.3874], ["Si", 0.006, 0.2538, 0.3406], ["Si", 0.2489, 0.0047, 0.3407], ["Si", 0.9962, 0.7461, 0.3413], ["Si", 0.2441, 0.4966, 0.3402], ["Si", 0.5018, 0.2516, 0.34], ["Si", 0.7484, 0.9981, 0.3396], ["Si", 0.5018, 0.7495, 0.3391], ["Si", 0.7503, 0.5031, 0.3422], ["Si", 0.125, 0.125, 0.2973], ["Si", 0.375, 0.375, 0.2973], ["Si", 0.125, 0.625, 0.2973], ["Si", 0.375, 0.875, 0.2973], ["Si", 0.625, 0.125, 0.2973], ["Si", 0.875, 0.375, 0.2973], ["Si", 0.625, 0.625, 0.2973], ["Si", 0.875, 0.875, 0.2973], ["Si", 0.0, 0.0, 0.2549], ["Si", 0.25, 0.25, 0.2549], ["Si", 0.0, 0.5, 0.2549], ["Si", 0.25, 0.75, 0.2549], ["Si", 0.5, 0.0, 0.2549], ["Si", 0.75, 0.25, 0.2549], ["Si", 0.5, 0.5, 0.2549], ["Si", 0.75, 0.75, 0.2549], ["Si", 0.125, 0.375, 0.2124], ["Si", 0.375, 0.125, 0.2124], ["Si", 0.125, 0.875, 0.2124], ["Si", 0.375, 0.625, 0.2124], ["Si", 0.625, 0.375, 0.2124], ["Si", 0.875, 0.125, 0.2124], ["Si", 0.625, 0.875, 0.2124], ["Si", 0.875, 0.625, 0.2124], ["Si", 0.0, 0.25, 0.1699], ["Si", 0.25, 0.0, 0.1699], ["Si", 0.0, 0.75, 0.1699], ["Si", 0.25, 0.5, 0.1699], ["Si", 0.5, 0.25, 0.1699], ["Si", 0.75, 0.0, 0.1699], ["Si", 0.5, 0.75, 0.1699], ["Si", 0.75, 0.5, 0.1699], ["Si", 0.125, 0.125, 0.1274], ["Si", 0.375, 0.375, 0.1274], ["Si", 0.125, 0.625, 0.1274], ["Si", 0.375, 0.875, 0.1274], ["Si", 0.625, 0.125, 0.1274], ["Si", 0.875, 0.375, 0.1274], ["Si", 0.625, 0.625, 0.1274], ["Si", 0.875, 0.875, 0.1274], ["Si", 0.0014, 0.0031, 0.0848], ["Si", 0.2515, 0.2508, 0.0806], ["Si", 0.0065, 0.4947, 0.0853], ["Si", 0.2473, 0.751, 0.0895], ["Si", 0.506, 0.9994, 0.082], ["Si", 0.7547, 0.2413, 0.0847], ["Si", 0.4986, 0.499, 0.0853], ["Si", 0.751, 0.7451, 0.0851], ["Si", 0.1242, 0.3803, 0.0361], ["Si", 0.3835, 0.1287, 0.037], ["Si", 0.1362, 0.8798, 0.0464], ["Si", 0.3627, 0.6262, 0.0474], ["Si", 0.6309, 0.3754, 0.0459], ["Si", 0.8761, 0.1141, 0.0379], ["Si", 0.6338, 0.8654, 0.0386], ["Si", 0.8812, 0.6195, 0.0451], ["Si", 0.9675, 0.2741, 0.9976], ["Si", 0.2927, 0.9594, 0.002], ["Si", 0.0118, 0.7479, 0.0071], ["Si", 0.2258, 0.5415, 0.996], ["Si", 0.5386, 0.2417, 0.9988], ["Si", 0.8, 0.9424, 0.9949], ["Si", 0.4463, 0.787, 0.0095], ["Si", 0.7658, 0.4848, 0.0029], ["Al", 0.152, 0.5983, 0.5], ["O", 0.1205, 0.7226, 0.7763], ["N", 0.3946, 0.4909, 0.5953], ["O", 0.0825, 0.696, 0.539], ["B", 0.7112, 0.1071, 0.859], ["N", 0.8358, 0.086, 0.8422], ["Al", 0.0842, 0.6085, 0.8164], ["N", 0.9923, 0.641, 0.6831], ["Al", 0.5262, 0.7506, 0.8738], ["N", 0.4604, 0.7206, 0.677], ["B", 0.7383, 0.1668, 0.7417], ["O", 0.2396, 0.2806, 0.7616], ["O", 0.3146, 0.0855, 0.8779], ["N", 0.6369, 0.9972, 0.8659], ["O", 0.1245, 0.9897, 0.6536], ["N", 0.6901, 0.2778, 0.7333], ["B", 0.4907, 0.545, 0.5756], ["O", 0.9883, 0.9559, 0.8038], ["O", 0.5616, 0.8859, 0.7598], ["O", 0.256, 0.7569, 0.8999], ["B", 0.9173, 0.7437, 0.7039], ["N", 0.3919, 0.283, 0.6785], ["N", 0.997, 0.8476, 0.6934], ["B", 0.3845, 0.0864, 0.5861], ["B", 0.0772, 0.2251, 0.9179], ["B", 0.7687, 0.9936, 0.6554], ["O", 0.012, 0.2118, 0.9547], ["Al", 0.5391, 0.3242, 0.706], ["O", 0.185, 0.2024, 0.678], ["B", 0.9495, 0.6857, 0.5472], ["Al", 0.499, 0.543, 0.7713], ["Al", 0.3048, 0.3815, 0.7268], ["N", 0.2504, 0.0626, 0.5894], ["O", 0.0015, 0.2065, 0.7943], ["B", 0.558, 0.7194, 0.6457], ["N", 0.0212, 0.3067, 0.7163], ["O", 0.6365, 0.126, 0.9908], ["B", 0.1621, 0.0396, 0.5544], ["O", 0.6509, 0.6332, 0.6446], ["O", 0.8825, 0.877, 0.8651], ["B", 0.3706, 0.6299, 0.8277], ["B", 0.1334, 0.4203, 0.6143], ["N", 0.3263, 0.5119, 0.9552], ["N", 0.7619, 0.0393, 0.6126], ["N", 0.244, 0.9351, 0.9524], ["B", 0.452, 0.875, 0.6071], ["O", 0.039, 0.4611, 0.7949], ["B", 0.4901, 0.6818, 0.7188], ["B", 0.7123, 0.3487, 0.8578], ["Al", 0.2281, 0.6618, 0.7346], ["B", 0.9984, 0.1833, 0.5549], ["N", 0.8586, 0.8888, 0.4464], ["Al", 0.741, 0.8933, 0.8951], ["N", 0.8999, 0.0297, 0.662], ["N", 0.7208, 0.1965, 0.4688], ["B", 0.4418, 0.8792, 0.4761], ["Al", 0.8693, 0.4851, 0.7961], ["N", 0.3374, 0.8341, 0.6246], ["Al", 0.0124, 0.6104, 0.6217], ["O", 0.6972, 0.9613, 0.5247], ["O", 0.5098, 0.9996, 0.4691], ["O", 0.4995, 0.5486, 0.4692], ["O", 0.6938, 0.5558, 0.9666], ["O", 0.4592, 0.8939, 0.8942], ["B", 0.6362, 0.0584, 0.9543], ["N", 0.4814, 0.6037, 0.9019], ["O", 0.3653, 0.3902, 0.4442], ["O", 0.1163, 0.4505, 0.9147], ["N", 0.1146, 0.6608, 0.9729], ["N", 0.6967, 0.7321, 0.8841], ["B", 0.7361, 0.6295, 0.734], ["N", 0.2231, 0.7792, 0.6907], ["B", 0.2802, 0.518, 0.5705], ["Al", 0.8774, 0.704, 0.8641], ["B", 0.9018, 0.9747, 0.8378], ["O", 0.0867, 0.7598, 0.6254], ["N", 0.4281, 0.2137, 0.5839], ["Al", 0.2192, 0.958, 0.7107], ["Al", 0.5675, 0.6714, 0.5012], ["N", 0.6028, 0.6293, 0.7356], ["B", 0.5264, 0.5198, 0.8678], ["Al", 0.242, 0.7679, 0.9536], ["O", 0.8646, 0.3799, 0.986], ["Al", 0.7013, 0.898, 0.7326], ["O", 0.8988, 0.6329, 0.8159], ["Al", 0.7958, 0.8531, 0.5026], ["Al", 0.2652, 0.3958, 0.9171], ["N", 0.475, 0.989, 0.5858], ["N", 0.2012, 0.5066, 0.7154], ["N", 0.0187, 0.5069, 0.483], ["B", 0.0841, 0.1957, 0.7073], ["Al", 0.5396, 0.2998, 0.901], ["Al", 0.9503, 0.0771, 0.7656], ["N", 0.1363, 0.9119, 0.5519], ["B", 0.0114, 0.9821, 0.6828], ["B", 0.5123, 0.2439, 0.5509], ["N", 0.7918, 0.5034, 0.7439], ["B", 0.5377, 0.996, 0.8937], ["O", 0.2065, 0.2302, 0.9232], ["Al", 0.1877, 0.8951, 0.6093], ["O", 0.8682, 0.3712, 0.4351], ["O", 0.4159, 0.7592, 0.8293], ["Al", 0.928, 0.4381, 0.5263], ["B", 0.89, 0.0809, 0.6194], ["O", 0.5336, 0.0717, 0.929], ["Al", 0.7318, 0.5305, 0.5673], ["N", 0.9207, 0.2735, 0.5367], ["O", 0.0293, 0.4493, 0.6379], ["Al", 0.2941, 0.9373, 0.8961], ["O", 0.1804, 0.8787, 0.8507], ["B", 0.7267, 0.4092, 0.7215], ["Al", 0.3984, 0.4409, 0.4993], ["Al", 0.7093, 0.5787, 0.9128], ["Al", 0.6322, 0.0831, 0.4953], ["B", 0.1601, 0.7681, 0.8725], ["Al", 0.6393, 0.0287, 0.5753], ["N", 0.3683, 0.8752, 0.4387], ["B", 0.3147, 0.1752, 0.6869], ["O", 0.4073, 0.7218, 0.9614], ["O", 0.2699, 0.915, 0.7663], ["N", 0.7869, 0.0561, 0.7489], ["O", 0.5565, 0.8025, 0.6138], ["N", 0.6503, 0.4352, 0.6851], ["Al", 0.142, 0.1566, 0.6232], ["B", 0.0866, 0.7596, 0.6722], ["Al", 0.0899, 0.3233, 0.7702], ["N", 0.0591, 0.6884, 0.8708], ["N", 0.478, 0.5457, 0.8276], ["B", 0.0488, 0.8288, 0.5395], ["O", 0.5289, 0.3131, 0.9558], ["O", 0.4572, 0.4084, 0.745], ["O", 0.4861, 0.3315, 0.5215], ["N", 0.8186, 0.3689, 0.8333], ["Al", 0.3616, 0.3297, 0.6189], ["N", 0.6665, 0.2281, 0.8704], ["N", 0.063, 0.0634, 0.7215], ["N", 0.9172, 0.8095, 0.5372], ["O", 0.0984, 0.1313, 0.5333], ["N", 0.3772, 0.3075, 0.8866], ["O", 0.0272, 0.2238, 0.8806], ["N", 0.7072, 0.7267, 0.4771], ["N", 0.634, 0.4471, 0.8801], ["O", 0.7601, 0.4368, 0.5227], ["O", 0.1699, 0.5327, 0.5945], ["B", 0.3395, 0.7729, 0.6637], ["N", 0.3932, 0.6756, 0.7513], ["Al", 0.0373, 0.5837, 0.9169], ["N", 0.9868, 0.1389, 0.598], ["N", 0.7339, 0.9723, 0.9474], ["O", 0.8768, 0.593, 0.9088], ["Al", 0.4211, 0.8313, 0.7764], ["B", 0.3056, 0.2009, 0.8921], ["N", 0.6259, 0.1764, 0.5449], ["Al", 0.919, 0.2347, 0.8412], ["O", 0.4657, 0.7973, 0.5046], ["O", 0.3409, 0.0612, 0.6986], ["N", 0.8013, 0.7445, 0.726], ["Al", 0.1376, 0.8744, 0.7968], ["B", 0.6671, 0.5061, 0.6479], ["N", 0.1974, 0.3142, 0.6092], ["N", 0.5784, 0.5971, 0.5527], ["O", 0.6998, 0.4474, 0.6123], ["B", 0.4131, 0.5996, 0.9391], ["Al", 0.7571, 0.2711, 0.5214], ["O", 0.2011, 0.6939, 0.4605], ["N", 0.9036, 0.5819, 0.5694], ["O", 0.9116, 0.8417, 0.9838], ["N", 0.2795, 0.5225, 0.5266], ["O", 0.6861, 0.9397, 0.6796], ["Al", 0.0482, 0.4698, 0.6951], ["O", 0.2533, 0.5977, 0.8272]]}, "definitions": "The barrier for holes is the channel's valence edge less the insulator's, and that for electrons is the insulator's conduction edge less the channel's. By our own rule, the glass's valence edge passes over one filled level for every 20 anions, which in oxides usually puts it 0.2 to 0.7 eV under the highest, and with nitrogen can put it further. Its conduction edge passes over up to as many empty levels that are spread over fewer than ten atoms.", "run_times": ["r²SCAN and HSE06 on the channel's crystal in our DFT code (8 atoms): 26 s on 16 vCPUs (Intel Xeon).", "melt, quench and vibrations of the glass with PET-MAD, 6 runs (141 atoms): 1,379 to 2,141 s each on 4 vCPUs (Intel Xeon).", "r²SCAN relaxation of the glass in our DFT code, 6 runs (141 atoms): 123 to 477 s each on 16 vCPUs (AMD EPYC, Intel Xeon).", "levels of the glass in our DFT code, once with HSE06 and twice with dielectric-dependent PBE0, 6 runs (141 atoms): 166 to 374 s each on 16 vCPUs (AMD EPYC, Intel Xeon).", "melt and quench of the insulator on the channel with PET-MAD, 10 runs (259 atoms): 639 to 1,161 s each on 16 vCPUs (AMD EPYC, Intel Xeon).", "r²SCAN relaxation of the stack in our DFT code, 10 runs (259 atoms): 107 to 294 s each on 16 vCPUs (AMD EPYC, Intel Xeon)."]}